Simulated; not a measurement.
{"material": "Mg₀.₃₁₂₅Zn₀.₆₈₇₅O/ZnO on GaN(0001)", "family": "junctions of wurtzite nitrides and oxides", "design": {"substrate": "GaN", "face": "0001", "first": "Mg0.3125Zn0.6875O", "second": "ZnO"}, "junction": "Mg₀.₃₁₂₅Zn₀.₆₈₇₅O/ZnO on GaN(0001)", "substrate": "GaN", "face": "0001", "method": "VASP. Each layer is strained to the substrate's lattice and relaxed in r²SCAN+rVV10. Its band edges are HSE06's, plus the shift that spin–orbit coupling gives the valence edge in r²SCAN. A superlattice of the two, relaxed in r²SCAN, lines them up. An alloy's conduction edge is the centre of its lowest unfolded valley.", "check_against_measurements": {"summary": "Against ten measured wurtzite junctions, all with GaN or ZnO as one side, changes in the barrier for holes were worse than predicting none. That comes from ScAlN on GaN, which missed a second-hand value (Jin et al., 2020, as quoted by Lonergan et al., 2026) by 0.79 eV. Our DFT code gives the same barrier within 0.01, and the cause is unchecked. Scandium was left out of these rules after that was seen. The other nine missed by 0.07 on average, where their measured barriers average only 0.11 and none is over 0.25, so they miss the bar too. Of four barriers for electrons, two came out at about half the measured value, and one at over twice it. Larger barriers are unchecked, and the gaps weren't scored.", "properties": {"barrier for electrons": {"bar": "missed, with only four measured junctions against the six needed, which were 0.18 eV off on barriers that average 0.33", "least_change_taken_as_resolved": "0.35 eV"}, "barrier for holes": {"bar": "missed, with an error in a change of 0.25 eV, or 0.09 without one junction with scandium, where predicting no change has 0.17 and the bar is half of that", "least_change_taken_as_resolved": "0.35 eV"}}, "failed": {"barrier for holes, counting one junction with scandium, which was then left out of the family": "an error in a change of 0.25 eV, against a bar of 0.09 and 0.17 for predicting no change"}}, "limits": "The atoms are at rest and the interfaces abrupt. Each layer is taken as coherent and uniform, whether or not it could be grown so. This method's gaps are mostly too small, by up to about 0.3 eV in cubic III–V compounds, 0.5 in cubic II–VI ones and 0.9 in ZnO, so it can close a narrow gap that is really open. On this polar face the layers' polarisation gives them fields. The barriers are the steps at the interfaces, without those. An alloy's small cell can split its top valence bands without any strain, which lifts its valence edge. The small cell also mixes the valleys, so the conduction edge can lie 0.3 eV above the cell's lowest level, and is then uncertain by about 0.1. The line-up is the mean over two cuts of the alloy's cell, of which the first is shown.", "definition": "A barrier is the step in energy that a carrier meets in passing from the first layer into the second, as the mean of the superlattice's two interfaces. For electrons it is the second layer's conduction edge less the first's, and for holes the first layer's valence edge less the second's.", "barriers_eV": {"HSE06": {"electrons": -0.439, "holes": -0.239}, "HSE06 with spin–orbit coupling": {"electrons": -0.439, "holes": -0.243}}, "alignment_as_calculated": "of type I, with both carriers in the second layer, though its smaller barrier is near enough to zero for the method's error to change the type", "fields_along_0001_in_the_superlattices_layers_MV_per_cm": [0.7, -0.8], "first_layer": {"material": "Mg0.3125Zn0.6875O", "cell": "one special quasirandom structure of 32 atoms", "unstrained_a_by_Vegards_law_A": 3.23, "mean_strain_in_plane_percent": -1.49, "strain_along_growth_axis_percent": 1.05, "mean_tensile_stress_in_plane_GPa": -4.2, "mean_bond_lengths_A": {"Mg–O": 1.946, "Zn–O": 1.962}, "band_gap_eV": {"HSE06": 3.155, "HSE06 with spin–orbit coupling": 3.141}, "HSE06_valleys_above_conduction_edge_eV": {"Γ": [0.0], "U": [4.47, 4.47, 4.47], "M": [5.21, 5.2, 5.2], "K": [5.91]}, "r2SCAN_splitting_of_top_two_valence_bands_by_strain_and_the_cells_low_symmetry_eV": 0.031, "structure_before_relaxing": {"cell_A": [[6.364, 0.0, 0.0], [-3.182, 5.511, 0.0], [0.0, 0.0, 10.512]], "symbols": ["Mg", "O", "Zn", "O", "Mg", "O", "Zn", "O", "Mg", "O", "Zn", "O", "Zn", "O", "Zn", "O", "Zn", "O", "Mg", "O", "Zn", "O", "Zn", "O", "Mg", "O", "Zn", "O", "Zn", "O", "Zn", "O"], "positions_A": [[0.0, 1.837, 1.314], [0.0, 1.837, 3.285], [1.591, 0.919, 3.942], [1.591, 0.919, 0.657], [0.0, 1.837, 6.57], [0.0, 1.837, 8.541], [1.591, 0.919, 9.198], [1.591, 0.919, 5.913], [-1.591, 4.593, 1.314], [-1.591, 4.593, 3.285], [0.0, 3.674, 3.942], [0.0, 3.674, 0.657], [-1.591, 4.593, 6.57], [-1.591, 4.593, 8.541], [0.0, 3.674, 9.198], [0.0, 3.674, 5.913], [3.182, 1.837, 1.314], [3.182, 1.837, 3.285], [4.773, 0.919, 3.942], [4.773, 0.919, 0.657], [3.182, 1.837, 6.57], [3.182, 1.837, 8.541], [4.773, 0.919, 9.198], [4.773, 0.919, 5.913], [1.591, 4.593, 1.314], [1.591, 4.593, 3.285], [3.182, 3.674, 3.942], [3.182, 3.674, 0.657], [1.591, 4.593, 6.57], [1.591, 4.593, 8.541], [3.182, 3.674, 9.198], [3.182, 3.674, 5.913]]}, "structure_after_relaxing": {"cell_A": [[6.364, 0.0, 0.0], [-3.182, 5.511, 0.0], [0.0, 0.0, 10.527]], "symbols": ["Mg", "O", "Zn", "O", "Mg", "O", "Zn", "O", "Mg", "O", "Zn", "O", "Zn", "O", "Zn", "O", "Zn", "O", "Mg", "O", "Zn", "O", "Zn", "O", "Mg", "O", "Zn", "O", "Zn", "O", "Zn", "O"], "positions_A": [[0.006, 1.848, 1.311], [-0.017, 1.83, 3.272], [1.585, 0.921, 3.951], [1.58, 0.912, 0.666], [0.0, 1.837, 6.589], [0.001, 1.837, 8.544], [1.592, 0.922, 9.231], [1.582, 0.925, 5.919], [-1.584, 4.588, 1.304], [-1.591, 4.591, 3.264], [0.006, 3.673, 3.955], [0.0, 3.674, 0.67], [-1.585, 4.596, 6.58], [-1.589, 4.593, 8.551], [-0.0, 3.669, 9.236], [0.004, 3.664, 5.922], [3.18, 1.838, 1.307], [3.186, 1.832, 3.283], [4.766, 0.914, 3.95], [4.788, 0.913, 0.675], [3.189, 1.827, 6.578], [3.184, 1.834, 8.547], [4.775, 0.924, 9.237], [4.789, 0.926, 5.904], [1.586, 4.585, 1.302], [1.587, 4.605, 3.261], [3.172, 3.677, 3.945], [3.184, 3.686, 0.663], [1.586, 4.604, 6.59], [1.591, 4.595, 8.558], [3.184, 3.669, 9.225], [3.18, 3.675, 5.915]]}}, "second_layer": {"material": "ZnO", "cell": "four atoms", "unstrained_a_by_Vegards_law_A": 3.228, "mean_strain_in_plane_percent": -1.43, "strain_along_growth_axis_percent": 1.45, "mean_tensile_stress_in_plane_GPa": -3.3, "mean_bond_lengths_A": {"Zn–O": 1.96}, "band_gap_eV": {"HSE06": 2.476, "HSE06 with spin–orbit coupling": 2.459}, "HSE06_valleys_above_conduction_edge_eV": {"Γ": [0.0], "U": [4.8, 4.8, 4.8], "M": [5.43, 5.43, 5.43], "K": [6.59]}, "r2SCAN_splitting_of_top_two_valence_bands_eV": 0.031, "structure_before_relaxing": {"cell_A": [[3.182, 0.0, 0.0], [-1.591, 2.756, 0.0], [0.0, 0.0, 5.259]], "symbols": ["Zn", "O", "Zn", "O"], "positions_A": [[0.0, 1.837, 1.315], [0.0, 1.837, 3.287], [1.591, 0.919, 3.944], [1.591, 0.919, 0.657]]}, "structure_after_relaxing": {"cell_A": [[3.182, 0.0, 0.0], [-1.591, 2.756, 0.0], [0.0, 0.0, 5.29]], "symbols": ["Zn", "O", "Zn", "O"], "positions_A": [[0.0, 1.837, 1.333], [0.0, 1.837, 3.295], [1.591, 0.919, 3.978], [1.591, 0.919, 0.651]]}}, "superlattice_before_relaxing": {"cell_A": [[6.364, 0.0, 0.0], [-3.182, 5.511, 0.0], [0.0, 0.0, 31.66]], "symbols": ["Mg", "O", "Zn", "O", "Mg", "O", "Zn", "O", "Mg", "O", "Zn", "O", "Zn", "O", "Zn", "O", "Zn", "O", "Mg", "O", "Zn", "O", "Zn", "O", "Mg", "O", "Zn", "O", "Zn", "O", "Zn", "O", "Mg", "O", "Zn", "O", "Mg", "O", "Zn", "O", "Zn", "O", "Mg", "O", "Mg", "O", "Zn", "O", "Zn", "O", "Zn", "O", "Zn", "O", "Zn", "O", "Zn", "O", "Zn", "O", "Zn", "O", "Zn", "O", "Zn", "O", "Zn", "O", "Zn", "O", "Zn", "O", "Zn", "O", "Zn", "O", "Zn", "O", "Zn", "O", "Zn", "O", "Zn", "O", "Zn", "O", "Zn", "O", "Zn", "O", "Zn", "O", "Zn", "O", "Zn", "O"], "positions_A": [[0.006, 1.848, 1.311], [-0.017, 1.83, 3.272], [1.585, 0.921, 3.951], [1.58, 0.912, 0.666], [0.0, 1.837, 6.589], [0.001, 1.837, 8.544], [1.592, 0.922, 9.231], [1.582, 0.925, 5.919], [-1.584, 4.588, 1.304], [-1.591, 4.591, 3.264], [0.006, 3.673, 3.955], [0.0, 3.674, 0.67], [-1.585, 4.596, 6.58], [-1.589, 4.593, 8.551], [-0.0, 3.669, 9.236], [0.004, 3.664, 5.922], [3.18, 1.838, 1.307], [3.186, 1.832, 3.283], [4.766, 0.914, 3.95], [4.788, 0.913, 0.675], [3.189, 1.827, 6.578], [3.184, 1.834, 8.547], [4.775, 0.924, 9.237], [4.789, 0.926, 5.904], [1.586, 4.585, 1.302], [1.587, 4.605, 3.261], [3.172, 3.677, 3.945], [3.184, 3.686, 0.663], [1.586, 4.604, 6.59], [1.591, 4.595, 8.558], [3.184, 3.669, 9.225], [3.18, 3.675, 5.915], [0.006, 1.848, 11.839], [-0.017, 1.83, 13.8], [1.585, 0.921, 14.479], [1.58, 0.912, 11.194], [-1.584, 4.588, 11.831], [-1.591, 4.591, 13.791], [0.006, 3.673, 14.483], [0.0, 3.674, 11.198], [3.18, 1.838, 11.834], [3.186, 1.832, 13.81], [4.766, 0.914, 14.477], [4.788, 0.913, 11.202], [1.586, 4.585, 11.829], [1.587, 4.605, 13.789], [3.172, 3.677, 14.472], [3.184, 3.686, 11.19], [0.0, 1.837, 17.124], [0.0, 1.837, 19.086], [1.591, 0.919, 19.769], [1.591, 0.919, 16.441], [0.0, 1.837, 22.413], [0.0, 1.837, 24.376], [1.591, 0.919, 25.058], [1.591, 0.919, 21.731], [0.0, 1.837, 27.703], [0.0, 1.837, 29.665], [1.591, 0.919, 30.348], [1.591, 0.919, 27.021], [-1.591, 4.593, 17.124], [-1.591, 4.593, 19.086], [-0.0, 3.674, 19.769], [-0.0, 3.674, 16.441], [-1.591, 4.593, 22.413], [-1.591, 4.593, 24.376], [-0.0, 3.674, 25.058], [-0.0, 3.674, 21.731], [-1.591, 4.593, 27.703], [-1.591, 4.593, 29.665], [-0.0, 3.674, 30.348], [-0.0, 3.674, 27.021], [3.182, 1.837, 17.124], [3.182, 1.837, 19.086], [4.773, 0.919, 19.769], [4.773, 0.919, 16.441], [3.182, 1.837, 22.413], [3.182, 1.837, 24.376], [4.773, 0.919, 25.058], [4.773, 0.919, 21.731], [3.182, 1.837, 27.703], [3.182, 1.837, 29.665], [4.773, 0.919, 30.348], [4.773, 0.919, 27.021], [1.591, 4.593, 17.124], [1.591, 4.593, 19.086], [3.182, 3.674, 19.769], [3.182, 3.674, 16.441], [1.591, 4.593, 22.413], [1.591, 4.593, 24.376], [3.182, 3.674, 25.058], [3.182, 3.674, 21.731], [1.591, 4.593, 27.703], [1.591, 4.593, 29.665], [3.182, 3.674, 30.348], [3.182, 3.674, 27.021]]}, "superlattice_after_relaxing": {"cell_A": [[6.364, 0.0, 0.0], [-3.182, 5.511, 0.0], [0.0, 0.0, 31.66]], "symbols": ["Mg", "O", "Zn", "O", "Mg", "O", "Zn", "O", "Mg", "O", "Zn", "O", "Zn", "O", "Zn", "O", "Zn", "O", "Mg", "O", "Zn", "O", "Zn", "O", "Mg", "O", "Zn", "O", "Zn", "O", "Zn", "O", "Mg", "O", "Zn", "O", "Mg", "O", "Zn", "O", "Zn", "O", "Mg", "O", "Mg", "O", "Zn", "O", "Zn", "O", "Zn", "O", "Zn", "O", "Zn", "O", "Zn", "O", "Zn", "O", "Zn", "O", "Zn", "O", "Zn", "O", "Zn", "O", "Zn", "O", "Zn", "O", "Zn", "O", "Zn", "O", "Zn", "O", "Zn", "O", "Zn", "O", "Zn", "O", "Zn", "O", "Zn", "O", "Zn", "O", "Zn", "O", "Zn", "O", "Zn", "O"], "positions_A": [[0.005, 1.846, 1.298], [-0.02, 1.827, 3.256], [1.583, 0.921, 3.941], [1.579, 0.909, 0.655], [-0.002, 1.836, 6.583], [-0.001, 1.837, 8.535], [1.591, 0.922, 9.225], [1.577, 0.927, 5.91], [-1.583, 4.587, 1.293], [-1.592, 4.591, 3.25], [0.006, 3.671, 3.943], [0.001, 3.672, 0.659], [-1.584, 4.596, 6.572], [-1.589, 4.593, 8.544], [-0.0, 3.669, 9.233], [0.003, 3.66, 5.911], [3.182, 1.836, 1.298], [3.189, 1.83, 3.274], [4.767, 0.912, 3.942], [4.791, 0.908, 0.662], [3.189, 1.826, 6.57], [3.185, 1.833, 8.54], [4.775, 0.923, 9.237], [4.791, 0.926, 5.893], [1.586, 4.582, 1.293], [1.587, 4.607, 3.249], [3.172, 3.677, 3.939], [3.184, 3.687, 0.654], [1.584, 4.604, 6.584], [1.59, 4.595, 8.552], [3.184, 3.669, 9.22], [3.179, 3.676, 5.908], [0.008, 1.846, 11.833], [-0.017, 1.83, 13.789], [1.583, 0.924, 14.475], [1.581, 0.91, 11.189], [-1.582, 4.588, 11.827], [-1.592, 4.593, 13.784], [0.006, 3.671, 14.475], [0.002, 3.673, 11.197], [3.183, 1.838, 11.839], [3.193, 1.831, 13.814], [4.775, 0.918, 14.481], [4.791, 0.909, 11.202], [1.588, 4.582, 11.83], [1.589, 4.611, 13.788], [3.173, 3.679, 14.474], [3.185, 3.687, 11.187], [-0.006, 1.836, 17.13], [-0.002, 1.838, 19.098], [1.59, 0.919, 19.778], [1.588, 0.921, 16.445], [-0.0, 1.838, 22.423], [-0.0, 1.838, 24.387], [1.591, 0.919, 25.062], [1.591, 0.919, 21.744], [-0.0, 1.837, 27.705], [-0.0, 1.837, 29.672], [1.594, 0.92, 30.351], [1.59, 0.919, 27.027], [-1.592, 4.594, 17.126], [-1.592, 4.594, 19.095], [-0.001, 3.675, 19.778], [-0.0, 3.675, 16.444], [-1.591, 4.593, 22.423], [-1.591, 4.593, 24.387], [-0.0, 3.675, 25.062], [-0.001, 3.675, 21.745], [-1.591, 4.593, 27.704], [-1.59, 4.593, 29.671], [-0.0, 3.674, 30.355], [0.0, 3.675, 27.027], [3.184, 1.836, 17.128], [3.181, 1.838, 19.097], [4.771, 0.92, 19.779], [4.771, 0.919, 16.434], [3.181, 1.838, 22.423], [3.182, 1.838, 24.387], [4.773, 0.919, 25.061], [4.772, 0.919, 21.745], [3.182, 1.837, 27.701], [3.183, 1.836, 29.667], [4.771, 0.92, 30.354], [4.773, 0.918, 27.026], [1.589, 4.599, 17.131], [1.59, 4.594, 19.098], [3.181, 3.675, 19.778], [3.179, 3.676, 16.445], [1.591, 4.593, 22.423], [1.591, 4.593, 24.387], [3.182, 3.675, 25.062], [3.182, 3.675, 21.744], [1.591, 4.593, 27.705], [1.591, 4.593, 29.673], [3.183, 3.67, 30.35], [3.182, 3.675, 27.027]]}, "run_times": ["r²SCAN+rVV10 relaxation of a strained layer in VASP, 2 runs (4 to 32 atoms): 108 to 1,926 s each on 16 vCPUs (AMD EPYC, Intel Xeon).", "r²SCAN and HSE06 levels of a strained layer in VASP, 2 runs (4 to 32 atoms): 408 to 2,232 s each on 16 vCPUs (AMD EPYC).", "r²SCAN levels of a strained layer, without and with spin–orbit coupling, in VASP, 2 runs (4 to 32 atoms): 99 to 618 s each on 16 vCPUs (AMD EPYC).", "r²SCAN relaxation of the superlattice in VASP, 2 runs (96 atoms): 2,060 to 2,574 s each on 60 vCPUs (AMD EPYC)."]}